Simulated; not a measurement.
{"formula": "TlLuS2", "space_group": "R-3m", "property": "quasiparticle band gap", "method": {"name": "G₀W₀ from r²SCAN with the DFT code's correction for the incomplete basis and the self-energy's off-diagonal terms, without phonons or spin–orbit coupling, but for the values that name the coupling", "program": "The DFT code, with the basis correction and the off-diagonal terms from", "known_error": "In our tests on 3 compounds of Lu, G₀W₀ from r²SCAN with the basis correction and the self-energy's diagonal alone was 0.5 eV (8%) wider than the one measured band gap, of 5.79 eV. It lay from 0 to 0.12 eV below the 2 measured optical gaps, which excitons can lower, and differed from them by 4% in the median. Spin–orbit coupling was included in 2 of those tests. This record also has the off-diagonal terms, which usually narrow the gaps of Lu's oxides. With them and with spin–orbit coupling, in one compound of Lu, G₀W₀ from r²SCAN was 0.1 eV (1%) wider than the one measured band gap, of 5.79 eV. In our tests on nine simple compounds of Tl, Pb or Bi, with an extrapolated basis, G₀W₀ from r²SCAN was 0.3 eV too wide on average with spin–orbit coupling."}, "notes": ["For the gap with spin–orbit coupling, each band edge is moved as the coupling moves it in r²SCAN.", "Coordinates of k are in the reciprocal axes of the conventional cell."], "values": {"band_gap_eV": 2.25, "gap_type": "indirect", "valence_top_at": "zone-boundary point k = (0, 0, 1.5)", "conduction_bottom_at": "zone-boundary point k = (0, 0.5, 1)", "least_direct_gap_eV": 3.66, "least_direct_gap_at": "zone-boundary point k = (0, 0, 1.5)", "numerical_error_eV": 0.25, "quasiparticle_weight_at_valence_top": 0.78, "quasiparticle_weight_at_conduction_bottom": 0.81, "gap_between_the_same_states_in_r²SCAN_eV": 1.44, "gap_between_the_same_states_with_bare_exchange_eV": 6.5, "band_gap_with_spin_orbit_eV": 2.09, "least_direct_gap_with_spin_orbit_eV": 3.51}, "structure": {"cell": {"a": 3.924, "c": 22.548}, "sites": [["Tl", "3a", 0, 0, 0], ["Lu", "3b", 0, 0, 0.5], ["S", "6c", 0, 0, 0.2314]], "relaxed_in": "r²SCAN", "starting_structure": "a calculated one from the Materials Project"}, "ground_state": {"method": "r²SCAN", "program": "dft", "energy_above_hull_meV_per_atom": 0, "band_gap_eV": 1.44, "band_gap_with_spin_orbit_eV": 1.28, "magnetic_order": "none"}, "notes_on_the_results": {"notes": ["On 196 k-points, with the screening and the empty bands cut off at 100 eV, G₀W₀'s gap is an unconverged 1.99 eV between the two states that form the edges with the basis correction, but before the bands mix. Extrapolating the mesh, from 81 and 196 points, changes that by −0.01 eV. The DFT code's own correction for the incomplete basis, taken from two further runs on that finer mesh, one without it and one with it and with the program's own choice of bands and screening cutoff, changes it by +0.29 eV. The self-energy's off-diagonal terms, which let the bands mix, are from one more run on that mesh, and change the gap by −0.03 eV. An edge lies between the mesh's points, where the correction is interpolated. The numerical error is about ±0.25 eV, mostly from the basis. The basis's share of that error isn't measured for this crystal, but is taken as 40% of the correction, and at least 0.25 eV. That of the mixing isn't estimated, and is left out.", "Where r²SCAN mixes Lu's filled 4f levels into the valence top, the off-diagonal terms can undo part of that and raise the top, though no second code has checked by how much.", "The weights Z, the gaps between the same states and any remark on the bands' order are for the states before they mix.", "The compact f levels of Lu converge very slowly with the basis in GW, so where they form a band edge, the gap rests on the DFT code's correction for that basis, and may be off by a few tenths of an eV. Its accuracy isn't established for Lu, where the error may be larger.", "The quasiparticle equation is linearised, but for the off-diagonal terms' effect, which is the difference between its roots with and without them. The weights Z are from the runs without the basis correction.", "The DFT code gives the quasiparticle levels and their correction for the basis, and our own scripts extrapolate them in k-points and interpolate them onto a denser mesh of k-points."]}, "run_times": {"this_property": ["G₀W₀@r²SCAN quasiparticle energies with their ground state (4 atoms, 81 k-points, 253 bands, 100 eV screening cutoff): 36 s on 4 vCPUs (Intel Xeon).", "G₀W₀@r²SCAN quasiparticle energies with their ground state (4 atoms, 196 k-points, 253 bands, 100 eV screening cutoff): 23 s on 16 vCPUs (Intel Xeon).", "r²SCAN single point with band energies (4 atoms, 100 k-points, bands at 37 k-points): 8 s on 4 vCPUs (Intel Xeon).", "G₀W₀@r²SCAN quasiparticle energies without the basis correction, with their ground state (4 atoms, 196 k-points, 253 bands, 100 eV screening cutoff): 64 s on 4 vCPUs (Intel Xeon).", "G₀W₀@r²SCAN quasiparticle energies with the basis correction, with their ground state (4 atoms, 196 k-points, 163 bands, 100 eV screening cutoff): 60 s on 4 vCPUs (Intel Xeon).", "G₀W₀@r²SCAN quasiparticle energies with the basis correction and off-diagonal terms, with their ground state (4 atoms, 196 k-points, 163 bands, 100 eV screening cutoff): 2.0 min on 4 vCPUs (Intel Xeon).", "r²SCAN+SOC single point with band energies (4 atoms, 100 k-points, with a search for the band edges over many further k-points): 11 s on 16 vCPUs (Intel Xeon).", "Together these used 28 vCPU-minutes."]}}